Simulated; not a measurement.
{"step": "TiF4* → TiF3* + F*", "face": "γ-TiAl(110)", "about": "Part of a network of reactions for the thermal atomic layer deposition of TiAl on itself. The slab was cut from the crystal at rev-vdW-DF2's lattice (a = 2.808, c = 4.064 Å), and is 8.4 Å thick, with its lowest 57% of atoms held and Al outermost. Its indices are those of the usual four-atom cell, whose a is √2 times that one. In rev-vdW-DF2 it had the lowest surface energy, by only 1 to 3%, of 8 endings of 5 low-index faces that aren't polar, each in its smallest cell, at chemical potentials midway between those of the film's equilibria with its two neighbouring solids. In rev-vdW-DF2's tests of this slab with Cl, CO and an adatom, a finer k-mesh than the energies' moved an energy of adsorption by up to 0.02 eV (1.3%), a wider cell (where the site was the same) by 0.02 eV (1.4%), and more held layers by 0.09 eV (6.0%), where the percentages are of those energies' mean size. The film is taken to be this form of the crystal, though it may grow in another, or be amorphous. The clean slab has no moment in rev-vdW-DF2, but r²SCAN+rVV10 has a magnetic state that is 5 meV an atom lower, which isn't used.", "method": "Plane-wave PAW DFT in our DFT code. rev-vdW-DF2 made the structures and vibrations, from starts that learned potentials proposed, and r²SCAN+rVV10, optB88-vdW and RPBE are single points on those structures. optB88-vdW is close kin to rev-vdW-DF2, so their agreement shows little, and RPBE has no dispersion, so it binds large fragments too weakly. A star marks what is adsorbed. Each fragment is alone in its cell on a clean face, where a film that grows is crowded and rough. Energies are electronic, with no zero-point energy unless they say so. The slab is Al48Ti36, with its lowest 48 atoms held, in a cell of 1.37 nm² by 25 Å, with a dipole correction. Its k-mesh is 2×2 shifted for structures and 3×3 for energies, which are extrapolated from a Gaussian smearing of 0.2 eV. Each energy had a search for lower electronic states. rev-vdW-DF2's also tested for a magnet, and the other methods have spin only where it found one. Wavenumbers are with the slab held still, so by the reduced mass the stretch of a bond to one of its atoms is too low, by up to about half where that atom is much the lighter. Reactants and products are each at their lowest found, and apart, from runs that aren't among those timed here. For a metal complex that any cycle doses, a whole silane, H2, O2, O3 and N2O, that is only among the forms in which it lands from the gas. Free molecules and solids were relaxed in rev-vdW-DF2 too, in cells and meshes of their own, and each method has one cutoff for them and the slab. Atoms count as bonded within 1.22 times the sum of their covalent radii plus 0.1 Å, and hollows of different stacking aren't told apart.", "search": "The learned potential PET-MAD began 18 scans and 40 guesses with the bonds half made, and refined the lowest, which it also tried at 24 other places. Another learned potential climbed from 32 copies of the lowest tops. DFT tried 1 of the lowest paths, and a lower one may exist. Moves between sites and conformers are taken to be faster than the step. One calculator jumped between all these structures, which is the likely cause of any warning on its trajectory's energy.", "known_errors": ["Against 15 barriers of small molecules on Ru, Rh, Ir and NiAl, derived from measurements (three are those of functionals that match molecular beams, one of them RPBE), the mean absolute error was 0.41 eV (46% of the mean size) in rev-vdW-DF2, 0.50 (55%) in r²SCAN+rVV10, 0.35 (39%) in optB88-vdW and 0.16 (18%) in RPBE. On average rev-vdW-DF2 put the 7 from the gas 0.56 eV (77%) too low, the 5 splittings on the surface 0.29 eV (31%) too low and the 3 recombinations 0.28 eV (22%) too high. In rev-vdW-DF2, 29 differences between them of over 0.2 eV (0.87 on average) were 58% off, and 86% had the right sign. So rev-vdW-DF2 missed our pass mark (0.2 eV and 25%, with differences under 50% off and 85% right in sign). RPBE met it. Trends between faces are barely tested. No measured case had a halogen, a precursor or a large ligand, or was on Mo or a silicide.", "In all 26 whole reactions that were checked against tabulated enthalpies (of metal halides, carbonyls and RuO₄), all four methods put the way from the gaseous precursor to the film too far uphill, by a mean 1.6 to 1.9 eV a molecule (47% to 57% of the mean size). Their spread doesn't show this error, and how it's shared among the steps is unknown.", "A random 162 steps were searched again on PET-MAD alone, about three times as hard and from another seed. In rev-vdW-DF2 its top was over 0.1 eV lower (about 14% of a typical barrier) in 24, and that much higher in 11. Only 10 of the lower ones were converged saddles that lead to the products, and those were at most 0.5 eV lower.", "As a test of the program alone, VASP made r²SCAN+rVV10 single points on the same structures for 1099 steps of smaller fragments without spin. Its barriers differed from our DFT code's by a mean 0.004 eV (0.6% of their mean size), and by at most 0.03."], "outcome": "The top is a saddle that was converged on DFT's forces, with a negative curvature along its mode. DFT relaxations from its two sides gave the structures before and after it. Those could stop at 0.05 eV/Å, so either may be a shelf and no true minimum.", "top_above_the_reactants_eV": {"rev-vdW-DF2": 1.06, "r²SCAN+rVV10": 1.24, "optB88-vdW": 1.08, "RPBE": 1.0, "range": "0.24 eV, 22% of their mean size (0.18 eV without RPBE)"}, "top_above_the_free_molecule_eV": {"rev-vdW-DF2": -1.44, "r²SCAN+rVV10": -1.65, "optB88-vdW": -1.58, "RPBE": -0.49, "range": "1.16 eV, 90% of their mean size (0.21 eV without RPBE)", "signs": "agree"}, "reaction_energy_eV": {"rev-vdW-DF2": 0.86, "r²SCAN+rVV10": 1.01, "optB88-vdW": 0.87, "RPBE": 0.8, "range": "0.21 eV, 24% of their mean size (0.15 eV without RPBE)", "signs": "agree"}, "rates": {"about": "By transition-state theory, at kT/h over the highest in free energy of the top and the two sides, with no tunnelling, diffusion or count of equivalent paths. Where two fragments meet, a constant is per site, and is to be multiplied by both coverages. The adsorbate's atoms vibrate harmonically on a rigid slab, with imaginary modes and those under 50 cm⁻¹ raised to that, which understates the entropy of what is loosely bound.", "°C": [200, 300, 400], "forward": {"rev-vdW-DF2_zero_point_change_to_the_top_eV": -0.04, "rev-vdW-DF2_prefactor_over_the_top_at_300_°C_per_s": "2.1e+13", "log10_rate_constant_per_s": {"rev-vdW-DF2": [2.3, 4.3, 5.7], "r²SCAN+rVV10": [0.4, 2.7, 4.3], "optB88-vdW": [2.2, 4.2, 5.6], "RPBE": [3.0, 4.8, 6.1], "range": [2.6, 2.1, 1.8], "range_without_RPBE": [1.9, 1.6, 1.4]}}, "backward": {"rev-vdW-DF2_zero_point_change_to_the_top_eV": -0.01, "rev-vdW-DF2_prefactor_over_the_top_at_300_°C_per_s": "5.6e+12", "log10_rate_constant_per_s": {"rev-vdW-DF2": [10.7, 11.0, 11.3], "r²SCAN+rVV10": [10.4, 10.8, 11.1], "optB88-vdW": [10.6, 11.0, 11.3], "RPBE": [10.7, 11.1, 11.3], "range": [0.3, 0.3, 0.2], "range_without_RPBE": [0.3, 0.2, 0.2]}}, "from_the_gas": {"about": "Of an ideal gas that is trapped at every collision, and then either leaves or takes this step, on 15 sites a nm².", "collisions_per_site_and_s_at_10_Pa": [7300.0, 6600.0, 6100.0], "log10_chance_per_collision": {"rev-vdW-DF2": [0.0, 0.0, 0.0], "r²SCAN+rVV10": [0.0, 0.0, 0.0], "optB88-vdW": [0.0, 0.0, 0.0], "RPBE": [-0.1, -0.5, -0.9], "range": [0.1, 0.5, 0.9], "range_without_RPBE": [0.0, 0.0, 0.0]}}}, "in_rev-vdW-DF2": {"apart": {"TiF4*": "Ti to 4 Al and 1 Ti; F to 1 Al (×4)", "TiF3*": "Ti to 4 Al and 1 Ti; F to 1 Al (×3)", "F*": "F to 2 Al"}, "along_the_path": {"before": {"eV_against_the_top_on_the_structures_mesh": -1.05, "parting_Ti1–F2_Å": 2.0, "bonded": "Ti to 4 Al and 1 Ti; F to 1 Al (×4)"}, "top": {"eV_against_the_top_on_the_structures_mesh": 0.0, "parting_Ti1–F2_Å": 3.14, "bonded": "Ti to 4 Al and 1 Ti; F to 2 Al; F to 1 Al (×3)"}, "after": {"eV_against_the_top_on_the_structures_mesh": -0.1, "parting_Ti1–F2_Å": 3.68, "bonded": "Ti to 4 Al and 1 Ti; F to 2 Al; F to 1 Al (×3)"}}, "at_the_top": {"bonds_to_the_slab_Å": {"Ti1–Ti(s)": [2.61], "Ti1–Al(s)": [2.78, 2.8, 2.85, 2.99], "F2–Al(s)": [1.81, 2.26], "F3–Al(s)": [1.88], "F4–Al(s)": [1.92], "F5–Al(s)": [1.9]}, "own_bonds_Å": {"Ti1–F3": 1.97, "Ti1–F4": 1.97, "Ti1–F5": 1.97}, "bader_charge_e": -2.36, "bader_charges_e": {"Ti1": 1.14, "F2": -0.96, "F3": -0.84, "F4": -0.85, "F5": -0.84}, "work_function_eV": {"clean": 4.29, "with_it": 4.45}, "d_band_centre_of_the_bonded_atoms_when_clean_eV": 1.13, "largest_move_of_a_slab_atom_Å": 0.15, "wavenumbers_cm-1": "162i 106 112 117 138 146 195 207 269 277 315 407 435 439 493", "structure_Å": "Ti1 0.00 0.00 1.38; F2 -1.94 2.47 1.43; F3 1.40 -1.30 1.87; F4 -1.60 -1.01 1.94; F5 1.31 1.38 1.87; Ti(s) -0.06 0.03 -1.23; Al(s) -2.19 -1.35 0.14; Al(s) 2.03 -1.42 0.10; Al(s) -2.22 1.43 -0.02; Al(s) 1.99 1.50 0.10; Al(s) -2.13 4.23 0.02"}}, "doubts": ["Some of these results are doubtful; see the notes after them."], "notes_on_the_results": {"doubts": ["TiF3* has a moment, but r²SCAN+rVV10 would make the whole slab a magnet. So that method ran without spin, and its energy includes rev-vdW-DF2's change with spin, of -0.01 eV.", "TiF3* has a moment in RPBE that differs from rev-vdW-DF2's by over 2 μB, so that energy may include the slab's own magnetism."]}, "run_times": ["a search for a fragment's poses with the learned potential PET-MAD (89 atoms): 943 s on 16 vCPUs (AMD EPYC).", "a search for a step's saddles with the learned potential PET-MAD (89 atoms): 727 s on 16 vCPUs (AMD EPYC).", "rev-vdW-DF2 search for a saddle and its ends in our DFT code, with the learned potential PET-MAD choosing the steps (89 atoms): 755 s on 16 vCPUs (Intel Xeon).", "rev-vdW-DF2 relaxation of a slab in our DFT code (84 atoms): 24 s on 16 vCPUs (AMD EPYC).", "rev-vdW-DF2 single point on a slab in our DFT code, with a search for lower electronic states, 3 runs (84 to 89 atoms): 22 to 620 s each on 16 vCPUs (AMD EPYC, Intel Xeon).", "r²SCAN+rVV10 single point on a slab in our DFT code, with a search for lower electronic states, 2 runs (84 to 89 atoms): 85 to 140 s each on 16 vCPUs (AMD EPYC).", "optB88-vdW single point on a slab in our DFT code, with a search for lower electronic states, 2 runs (84 to 89 atoms): 35 to 66 s each on 16 vCPUs (AMD EPYC).", "RPBE single point on a slab in our DFT code, with a search for lower electronic states, 2 runs (84 to 89 atoms): 26 to 72 s each on 16 vCPUs (AMD EPYC, Intel Xeon).", "searches for saddles and their ends with a learned potential, and not DFT (89 atoms): 44 s on one shared H100.", "rev-vdW-DF2 force constants of an adsorbate by finite differences in our DFT code (89 atoms): 339 s on 16 vCPUs (AMD EPYC)."]}